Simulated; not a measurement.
{"title": "The residual resistivity of Mo5Si3 (W5Si3 type) with Mo on sites of Si, 6.2 for each 100 of all its sites, which is 17% of its Si sites", "composition, at.%": {"Si": 31.2, "Mo": 68.8}, "the perfect crystal": "Mo5Si3 (W5Si3 type), I4/mcm (140)", "series": ["The residual resistivity of Mo5Si3 (W5Si3 type) with Mo on sites of Si", "The residual resistivity of Mo5Si3 (W5Si3 type) with defects, about 6 for each 100 of all the crystal's sites", "The residual resistivity of silicides with the other element on sites of Si, about 6 for each 100 of all the crystal's sites"], "method": "The Kubo–Greenwood formula, summed by our own script on the levels and velocities of plane-wave PAW DFT in VASP 6.6.1, in r²SCAN, PBEsol and LDA, all on structures that PBEsol relaxed at 400 eV on 2×2×2 k-points. Each method has one self-consistent run on each cell, on 8 other inequivalent k-points, at 400 eV, with a Gaussian smearing of 0.1 eV and the PBE PAW datasets Si and Mo. The runs have no spin, and no moments were tried. A periodic cell conducts perfectly by itself, so each one's conductivity, as a mean over directions, was summed with an added scattering rate η of 0.1 to 0.5 eV (a Lorentzian's half width), and fitted to 1/(ρ + aη) + cη. The result is the cells' mean ρ, and the extrapolation is our own. The atoms are at rest, so it leaves out phonons, as well as grain boundaries, surfaces, spin–orbit coupling and localisation beyond the cell.", "structures found by": "Three supercells of different shapes each had 72 Si and 120 Mo sites. In each, 12 random Si atoms were replaced by Mo. Each cell was shaken and relaxed on the learned potential PET-MAD, and PBEsol then relaxed its atoms and its cell. The disorder is frozen in, and wasn't annealed. We didn't calculate whether the crystal would hold so much, or would hold it in this form, so a real film may instead have other defects, clusters or a second phase.", "our tests": "We compared about 680 of our results with about 3 defects for each 100 sites, in PBEsol, with the dilute limit by another method and program, which they needn't match exactly. In hosts with ample carriers, about 530 defects with no spin gave a median of 0.99 times that limit, with four fifths between 0.78 and 1.22 times, and all between 0.3 and 2.5. Another 70 weak scatterers, whose limit is under 5 µΩ·cm, gave 0.8 to 2.3 times, and 34 that were run with spin 0.2 to 1.9. In semimetals and other hosts with few carriers, 46 gave 0.1 to 3.3 times. That leaves out the cases that we call unresolved and ten whose guests lay in another place, and no larger amount was compared. The functionals share these errors, so their spread is no bound on them.", "lab check": "This method narrowly passed its lab check on crystals. r²SCAN (or PBEsol, for three with moments) was off by a factor of 1.32 on average, where our limit for passing is 1.35, against the measured residual resistivities of 21 crystals with 2 to 26% of vacancies or solutes. It gave 0.6 to 1.3 times the measured value, but 3.5 times for one nitride whose perfect crystal is unstable. It put in the right order all ten pairs that differ only in amount, and whose measured values differ by over 20%. None had interstitials or exchanged atoms, and none was of NiAl, TiN, Ru, Mo, Rh or Ir.", "results": {"r²SCAN": {"the residual resistivity, in µΩ·cm": 123, "the same from each cell alone, µΩ·cm": [117, 125, 127], "the same from η of 0.2 to 0.6 eV, µΩ·cm": 124, "the same for the perfect crystal, which should give zero, µΩ·cm": 18.8, "states at the Fermi level, per eV and atom": 0.61, "the perfect crystal's states there": 0.48}, "PBEsol": {"the residual resistivity, in µΩ·cm": 118, "the same from each cell alone, µΩ·cm": [113, 121, 121], "the same from η of 0.2 to 0.6 eV, µΩ·cm": 119, "the same for the perfect crystal, which should give zero, µΩ·cm": 21.4, "states at the Fermi level, per eV and atom": 0.66, "the perfect crystal's states there": 0.54}, "LDA": {"the residual resistivity, in µΩ·cm": 117, "the same from each cell alone, µΩ·cm": [112, 120, 120], "the same from η of 0.2 to 0.6 eV, µΩ·cm": 118, "the same for the perfect crystal, which should give zero, µΩ·cm": 21.4, "states at the Fermi level, per eV and atom": 0.66, "the perfect crystal's states there": 0.54}}, "the methods' range, as % of their mean": 5, "the resistivity over the number of defects for each 100 of all the sites, µΩ·cm": {"r²SCAN": 20, "PBEsol": 19, "LDA": 19}, "the relaxed cells, in PBEsol": {"density, g/cm³": 8.68, "the perfect crystal's density, g/cm³": 8.35, "swelling over the perfect crystal with as many sites, % by volume (unsure by 0.5 points or more)": 2.1, "the largest principal strain of any cell against the perfect crystal, at equal volumes, % (unsure by up to 2 points)": 0.3, "rms move of the atoms from their sites, Å": 0.1, "shortest and typical distance from an atom of the first element to the nearest of the second, Å": {"Si–Si": [2.39, 3.3], "Si–Mo": [2.42, 2.52], "Mo–Mo": [2.36, 2.64]}}, "the first cell": {"vectors, Å": [[-9.661, -9.65, -0.014], [-9.69, 9.679, -0.003], [-0.013, -0.008, -14.67]], "atoms, Å": [["Si", -3.24, -1.64, -9.79], ["Si", -11.34, 3.22, -9.66], ["Si", -11.34, 6.48, -12.26], ["Si", -14.53, 4.82, -8.58], ["Si", -4.87, -4.84, -11.0], ["Si", -8.05, 3.26, -7.32], ["Si", -6.47, 1.61, -9.78], ["Si", -9.67, 0.04, -6.11], ["Si", -9.67, 0.04, -8.59], ["Si", -12.85, -1.62, -9.68], ["Si", -12.83, 1.65, -12.33], ["Si", -11.29, -3.18, -12.22], ["Si", -4.87, 4.83, -8.55], ["Si", -4.87, 4.84, -11.01], ["Si", -11.33, 3.17, -4.97], ["Si", -3.19, 1.67, -7.45], ["Si", -11.35, 6.54, -7.25], ["Si", -14.54, 4.83, -3.68], ["Si", -14.53, 4.83, -6.12], ["Si", -8.08, -6.45, -7.34], ["Si", -16.21, -1.62, -7.45], ["Si", -8.04, -3.16, -9.71], ["Si", -16.12, 1.66, -9.81], ["Si", -9.66, -9.64, -6.11], ["Si", -19.34, 0.03, -8.56], ["Si", -8.06, 3.25, -2.5], ["Si", -6.54, -1.63, -2.55], ["Si", -8.04, 6.45, -4.91], ["Si", -6.44, 1.67, -4.89], ["Si", -9.69, 0.01, -1.26], ["Si", -9.68, 0.02, -3.67], ["Si", -12.87, -1.64, -5.0], ["Si", -11.27, -6.42, -4.95], ["Si", -4.85, 4.83, -3.66], ["Si", -4.86, 4.83, -6.09], ["Si", -3.24, 1.6, -2.4], ["Si", -11.39, 6.52, -2.43], ["Si", -4.87, -4.84, -13.4], ["Si", -8.06, -6.46, -2.45], ["Si", -16.14, -1.61, -2.48], ["Si", -16.14, 1.61, -4.89], ["Si", -19.32, 0.03, -1.24], ["Si", -19.33, 0.04, -3.68], ["Si", -8.03, 3.24, -12.19], ["Si", -6.5, -1.61, -12.15], ["Si", -8.06, 6.44, -14.64], ["Si", -6.4, 1.59, -14.67], ["Si", -9.66, 0.02, -11.02], ["Si", -12.97, -1.71, -14.67], ["Si", -11.33, -6.51, -14.57], ["Si", -12.89, 1.65, -2.48], ["Si", -11.31, -3.23, -2.48], ["Si", -14.51, -4.81, -13.48], ["Si", -14.49, -4.81, -1.25], ["Si", -8.02, -6.43, -12.24], ["Si", -16.17, -1.62, -12.15], ["Si", -8.13, -3.2, -0.04], ["Si", -16.16, 1.63, -0.02], ["Si", -19.34, 0.01, -11.03], ["Si", -19.34, 0.01, -13.47], ["Mo", -3.09, 1.73, -12.25], ["Mo", -7.52, -0.67, -9.78], ["Mo", -7.01, 5.54, -12.22], ["Mo", -4.16, -2.67, -12.22], ["Mo", -10.49, 7.52, -9.78], ["Mo", -9.0, 7.52, -12.2], ["Mo", -2.16, -0.75, -12.25], ["Mo", -12.36, 5.6, -9.78], ["Mo", -5.57, -2.68, -9.78], ["Mo", -9.7, 4.88, -10.97], ["Mo", -4.83, 0.0, -11.02], ["Mo", -6.58, -1.71, -7.33], ["Mo", -7.96, 6.58, -9.78], ["Mo", -12.35, 4.22, -7.35], ["Mo", -2.17, 0.64, -9.8], ["Mo", -8.93, 2.22, -9.75], ["Mo", -5.58, 2.67, -7.3], ["Mo", -4.21, 2.68, -9.8], ["Mo", -7.01, 4.07, -9.77], ["Mo", -7.51, 0.8, -7.34], ["Mo", -10.33, 2.2, -7.33], ["Mo", -4.83, 0.0, -8.55], ["Mo", -9.7, 4.9, -8.55], ["Mo", -11.4, -6.55, -9.8], ["Mo", -17.17, -0.61, -9.81], ["Mo", -7.04, -4.09, -12.24], ["Mo", -13.79, -2.66, -12.26], ["Mo", -10.38, -2.14, -9.84], ["Mo", -8.97, -2.15, -12.3], ["Mo", -11.92, -0.75, -12.22], ["Mo", -12.38, -4.09, -9.79], ["Mo", -15.15, -2.64, -9.81], ["Mo", -9.66, -4.8, -10.99], ["Mo", -14.48, 0.02, -11.02], ["Mo", -3.07, -1.71, -4.93], ["Mo", -7.5, -0.6, -4.9], ["Mo", -7.01, 5.55, -7.33], ["Mo", -4.13, -2.69, -7.38], ["Mo", -10.32, 7.5, -4.86], ["Mo", -9.02, 7.53, -7.34], ["Mo", -2.17, -0.66, -7.31], ["Mo", -12.35, 5.48, -4.89], ["Mo", -5.47, -2.66, -4.93], ["Mo", -9.69, 4.87, -6.11], ["Mo", -4.81, 0.04, -6.13], ["Mo", -12.38, -5.52, -7.35], ["Mo", -11.85, 0.73, -9.82], ["Mo", -8.89, -7.5, -9.79], ["Mo", -15.31, 2.68, -7.34], ["Mo", -13.82, 2.69, -9.8], ["Mo", -7.03, -5.55, -9.81], ["Mo", -17.18, 0.75, -7.32], ["Mo", -10.36, -7.51, -7.35], ["Mo", -14.52, 0.03, -8.57], ["Mo", -9.69, -4.81, -8.57], ["Mo", -12.31, 4.1, -2.46], ["Mo", -2.16, 0.81, -4.89], ["Mo", -8.92, 2.2, -4.88], ["Mo", -5.59, 2.67, -2.46], ["Mo", -4.09, 2.66, -4.88], ["Mo", -7.04, 4.11, -4.86], ["Mo", -7.5, 0.77, -2.42], ["Mo", -10.37, 2.18, -2.48], ["Mo", -4.84, 0.02, -3.68], ["Mo", -9.72, 4.87, -3.66], ["Mo", -12.83, 1.76, -7.35], ["Mo", -11.44, -3.08, -7.35], ["Mo", -17.17, -0.75, -4.9], ["Mo", -7.0, -4.19, -7.36], ["Mo", -13.9, -2.64, -7.32], ["Mo", -10.39, -2.14, -4.89], ["Mo", -9.04, -2.12, -7.35], ["Mo", -11.84, -0.61, -7.35], ["Mo", -12.35, -4.12, -4.87], ["Mo", -15.25, -2.64, -4.87], ["Mo", -9.68, -4.81, -6.14], ["Mo", -14.53, -0.01, -6.14], ["Mo", -3.15, -1.9, -0.07], ["Mo", -11.32, 2.9, -14.6], ["Mo", -4.71, -4.67, -1.19], ["Mo", -7.55, -0.7, -14.68], ["Mo", -7.02, 5.58, -2.45], ["Mo", -4.21, -2.58, -2.53], ["Mo", -10.34, 7.5, -0.03], ["Mo", -8.95, 7.49, -2.45], ["Mo", -2.14, -0.67, -2.46], ["Mo", -12.23, 5.34, -14.56], ["Mo", -5.73, -2.64, -14.6], ["Mo", -9.7, 4.85, -1.22], ["Mo", -4.84, -0.05, -1.23], ["Mo", -7.93, -3.08, -4.93], ["Mo", -12.32, -5.61, -2.45], ["Mo", -11.84, 0.7, -4.88], ["Mo", -8.92, -7.48, -4.87], ["Mo", -15.26, 2.66, -2.44], ["Mo", -13.83, 2.67, -4.9], ["Mo", -7.01, -5.59, -4.89], ["Mo", -17.17, 0.74, -2.48], ["Mo", -10.44, -7.48, -2.46], ["Mo", -14.49, 0.0, -3.71], ["Mo", -9.67, -4.82, -3.7], ["Mo", -9.89, 0.28, -13.49], ["Mo", -12.37, 4.12, -12.16], ["Mo", -2.17, 0.65, -14.67], ["Mo", -8.78, 2.25, -0.05], ["Mo", -5.61, 2.67, -12.25], ["Mo", -4.13, 2.68, -0.01], ["Mo", -6.99, 4.12, -0.03], ["Mo", -7.48, 0.76, -12.25], ["Mo", -10.34, 2.31, -12.05], ["Mo", -4.82, -0.05, -13.46], ["Mo", -9.65, 4.84, -13.43], ["Mo", -17.16, -0.73, -0.02], ["Mo", -7.04, -4.13, -2.45], ["Mo", -13.78, -2.64, -2.47], ["Mo", -10.48, -2.17, -14.68], ["Mo", -9.0, -2.16, -2.45], ["Mo", -11.88, -0.78, -2.51], ["Mo", -12.32, -4.12, -0.07], ["Mo", -15.26, -2.65, -0.03], ["Mo", -9.71, -4.86, -1.24], ["Mo", -14.55, 0.0, -1.26], ["Mo", -12.36, -5.45, -12.25], ["Mo", -12.01, 0.53, -0.17], ["Mo", -8.93, -7.49, -0.05], ["Mo", -15.24, 2.63, -12.24], ["Mo", -13.88, 2.64, -14.67], ["Mo", -7.04, -5.57, -14.68], ["Mo", -17.18, 0.77, -12.25], ["Mo", -10.28, -7.49, -12.23], ["Mo", -14.54, -0.01, -13.46], ["Mo", -9.7, -4.83, -13.45]]}, "notes_on_the_results": {"doubts": ["The perfect crystal should give zero, but gives 19 µΩ·cm in r²SCAN, 21 µΩ·cm in PBEsol and 21 µΩ·cm in LDA, as the fit can take low transitions between a crystal's own bands for scattering. But these cells' spectrum in PBEsol is flat on average up to 0.3 eV, and each method's value is within 10% of what its lowest 0.05 eV gives with no fit, so the fit probably doesn't err so here."]}, "run_times": ["relaxations with the learned potential PET-MAD, and not DFT, 4 runs (192 atoms): 45 to 55 s each on 4 vCPUs (AMD EPYC).", "PBEsol relaxation, in VASP, 6 runs (192 atoms): 1,036 to 4,377 s each on 32 vCPUs (AMD EPYC).", "r²SCAN single point with optical matrix elements, in VASP, 6 runs (192 atoms): 1,430 to 3,585 s each on 32 vCPUs (AMD EPYC).", "PBEsol single point with optical matrix elements, in VASP, 6 runs (192 atoms): 1,063 to 2,478 s each on 32 vCPUs (AMD EPYC, Intel Xeon).", "LDA single point with optical matrix elements, in VASP, 6 runs (192 atoms): 1,166 to 1,801 s each on 32 vCPUs (AMD EPYC)."]}